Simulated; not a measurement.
{"formula": "C4H4Li2O6", "space_group": "P2_1/c", "property": "effective masses", "method": {"name": "r²SCAN+rVV10 without spin–orbit coupling or phonons, as the bare bands' conductivity masses, averaged over each edge's carriers at 300 K", "program": "The DFT code and BoltzTraP2 26.3.1", "known_error": "We have no test on bands as narrow as its holes', whose masses depend strongly on the functional, and whose real carriers often hop as small polarons, while in our tests the electrons' masses of 12 semiconductors were 8% off HSE06's."}, "notes": ["A carrier's mass is the harmonic mean over directions.", "The distance to the next band is the least at one k-point, among the states within 0.1 eV of the edge.", "Coordinates of k are in the reciprocal axes of the conventional cell.", "The remaining notes are on the crystal's structure and ground state.", "The gap in r²SCAN+rVV10 is typically 20 to 30% too narrow, by our tests."], "values": {"electron_mass_mₑ": 1.8, "electron_masses_by_direction_mₑ": {"at 8° from the normal to the bc plane": 1.0, "at 8° from c": 2.0, "along b": 6.2}, "electron_density_of_states_mass_mₑ": 2.5, "effective_density_of_conduction_states_at_300_K_per_cm3": 9.8e+19, "conduction_bottom_at": "Γ", "distance_to_the_next_conduction_band_eV": 0.27, "hole_mass_mₑ": 3.4, "hole_masses_by_direction_mₑ": {"at 24° from [101]": 2.1, "along b": 2.6, "at 7° from [10−1]": 33}, "hole_density_of_states_mass_mₑ": 7.4, "effective_density_of_valence_states_at_300_K_per_cm3": 5.1e+20, "valence_top_at": "near k = (0.2, 0, 0.44)", "distance_to_the_next_valence_band_eV": 0.0}, "structure": {"cell": {"a": 6.453, "b": 4.979, "c": 8.783, "beta": 95.48}, "sites": [["Li", "4e", 0.1264, 0.1576, 0.2645], ["H", "4e", 0.3069, 0.1595, 0.5464], ["H", "4e", 0.4531, 0.6867, 0.6308], ["C", "4e", 0.2404, 0.6653, 0.4274], ["C", "4e", 0.4048, 0.5382, 0.5426], ["O", "4e", 0.125, 0.5123, 0.3426], ["O", "4e", 0.233, 0.5826, 0.9204], ["O", "4e", 0.3306, 0.1876, 0.1181]], "relaxed_in": "r²SCAN+rVV10", "starting_structure": "a measured one from the Crystallography Open Database"}, "ground_state": {"method": "r²SCAN+rVV10", "program": "dft", "energy_above_hull_meV_per_atom": 124, "magnetic_order": "none"}, "notes_on_the_results": {"notes": ["The valence band comes within 0.02 eV of its top at Γ too."]}, "run_times": {"this_property": ["r²SCAN+rVV10 single point with band energies, 6 runs (32 atoms, 36 k-points): from 5 s (bands at 5 k-points) to 19 s (bands at 269 k-points) on 16 vCPUs, summing to 78 s.", "r²SCAN+rVV10 single point with band energies (32 atoms, 36 k-points, bands at 1 k-point): 10 s on 4 vCPUs (AMD EPYC).", "BoltzTraP2, band interpolation and Boltzmann transport (32 atoms, 4 bands, 575 irreducible k-points): 28 s on 4 vCPUs (AMD EPYC).", "Together these used 23 vCPU-minutes."]}}